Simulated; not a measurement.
{"formula": "La2MnSnSe5", "space_group": "Cmc2_1", "property": "refractive index and optical absorption", "method": {"name": "r²SCAN+rVV10 by independent particles, moved to HSE06's gap, without excitons, local fields, phonons or spin–orbit coupling", "program": "dft", "known_error": "We have no test on magnets, and in our tests on 54 other crystals with direct gaps over 1.2 eV, it missed the refractive index measured below the gap by 3% on average."}, "notes": ["In a magnet one shift for all transitions is crude, and those within an ion's own shell, which colour many such crystals, are missing. r²SCAN+rVV10 misplaces the f levels of La, so the transitions from or to them are unreliable.", "The onsets share the error of HSE06's gap. In our tests on eight chalcogenides of divalent manganese, HSE06 missed the measured gap by 0.3 eV on average, and was about 1 eV too narrow in the one oxide.", "The remaining notes are on the crystal's structure and ground state.", "Without a U, the gap in r²SCAN+rVV10 of a compound with moments on an open d shell can be several times too narrow.", "r²SCAN+rVV10 can choose the wrong magnetic order, or give one to a crystal that really has none."], "caution": "Some of these results are doubtful; see the notes after them.", "values": {"refractive_index_at_long_wavelengths": 3.13, "electronic_permittivity": 9.81, "refractive_index_at_589_nm": 3.85, "refractive_index_at_589_nm_by_polarisation": {"along a": 3.9, "along b": 3.77, "along c": 3.87}, "birefringence_at_long_wavelengths": 0.01, "birefringence_at_589_nm": 0.128, "abbe_number": null, "onset_of_direct_absorption_at_1_per_μm_eV": 1.6, "onset_above_band_gap_eV": 0.64, "onset_of_direct_absorption_at_10_per_μm_eV": 2.22, "direct_absorption_at_589_nm_per_μm": 6.6, "efficiency_of_an_ideal_solar_cell_0.5_μm_thick_by_direct_absorption_percent": 19.0}, "structure": {"cell": {"a": 4.202, "b": 17.714, "c": 12.548}, "sites": [["La", "4a", 0, 0.1141, 0], ["La", "4a", 0, 0.1324, 0.3548], ["Mn", "4a", 0, 0.4574, 0.2689], ["Sn", "4a", 0, 0.1825, 0.6539], ["Se", "4a", 0, 0.004, 0.1898], ["Se", "4a", 0, 0.2873, 0.9947], ["Se", "4a", 0, 0.3226, 0.3332], ["Se", "4a", 0, 0.336, 0.6755], ["Se", "4a", 0, 0.4844, 0.9501]], "relaxed_in": "r²SCAN+rVV10", "starting_structure": "a calculated one from the Alexandria database"}, "ground_state": {"method": "r²SCAN+rVV10", "program": "dft", "energy_above_hull_meV_per_atom": 39, "magnetic_order": "antiferromagnetic"}, "notes_on_the_results": {"notes": ["Every transition is moved up by 0.27 eV, which makes the least direct gap 1.02 eV, as in HSE06. The band gap in HSE06 is 0.96 eV, and without phonons nothing is absorbed between the two.", "The transition across r²SCAN+rVV10's least direct gap is weak: its Kane energy 2|p|²/m is 0.07 eV, as a mean over polarisations (0.00 along a, 0.10 along b and 0.10 along c). The first transition at that point whose mean Kane energy is 1 eV or more lies 2.00 eV higher.", "Direct absorption that is under 1 per μm, but can still matter in a thick piece, begins at the least direct gap of 1.02 eV.", "Some polarisation reaches 1 per μm at 1.50 eV, and at 1.78 eV all of them do, a spread of 0.28 eV. By axis, it is first reached at 1.77 eV along a, 1.50 eV along b and 1.61 eV along c. In between, the strongest absorption falls back to 1.9 per μm, at 1.75 eV.", "Up to 8 eV, the mean ε₂, smoothed by 0.1 eV, has a peak of 12 at 4.6 eV.", "Light of 589 nm lies above the direct gap, so the index there is the real part of a complex one, which we haven't tested and which can change fast with the wavelength. The mean index rises by 0.3680 from 656 to 486 nm, for an Abbe number of 7.8, which doesn't count, since the crystal absorbs at or near those wavelengths.", "Sunlight (AM1.5G) offers 50.4 mA/cm² above the band gap of 0.96 eV, of which a film 500 nm thick on a mirror, with no reflection at its front, absorbs 31.3 by direct transitions. With only the radiative loss of a perfect absorber with that gap, a film's efficiency would be 19.0%.", "The order of its spins splits polarisations that the given structure makes alike, so the spread of the onsets is unsure, and the birefringence may owe something to that order."]}, "run_times": {"this_property": ["HSE06 single point with band energies (36 atoms, 6 k-points, bands at 8 k-points, spin-polarised): 2.1 min on 32 vCPUs (AMD EPYC).", "PBEsol+U single point (36 atoms, 4 k-points, spin-polarised): 27 s on 4 vCPUs (AMD EPYC).", "HSE06 single point (36 atoms, 6 k-points, spin-polarised): 53 s on 32 vCPUs (AMD EPYC).", "r²SCAN+rVV10 single point with independent-particle optics (36 atoms, 48 k-points, 24-point k-mesh for the optics, 546 bands, k·p interpolation between the k-points, spin-polarised): 6.9 min on 16 vCPUs (AMD EPYC).", "r²SCAN+rVV10 single point with independent-particle optics (36 atoms, 48 k-points, 1 k-point for the optics, 170 empty bands, spin-polarised): 6.3 min on 16 vCPUs (AMD EPYC).", "Together these used 5.2 vCPU-hours."]}}